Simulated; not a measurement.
{"formula": "BeO", "space_group": "P6_3mc", "property": "piezoelectric response", "method": {"name": "r²SCAN, from the Berry phases and stresses of strained cells, the Born charges and the vibrations at Γ, at 0 K", "program": "dft", "known_error": "In our tests of r²SCAN on three crystals like wurtzite, d₃₃ was 2 to 20% from the measured one, and a soft crystal's coefficients, or those whose electrons' and atoms' parts largely cancel, can be much further off."}, "notes": ["The coefficients are the independent ones of one domain, in Voigt's notation, with x along a and y in the plane of a and b. e is for a held strain, and d for a free crystal.", "The remaining notes are on the crystal's structure and ground state.", "The gap in r²SCAN is typically 20 to 30% too narrow, by our tests."], "caution": "Some of these results are doubtful; see the notes after them.", "values": {"largest_longitudinal_e_C_per_m2": 0.26, "largest_longitudinal_d_pC_per_N": 0.6, "largest_shear_d_pC_per_N": 0.8, "size_of_hydrostatic_d_pC_per_N": 0.1, "largest_longitudinal_g_mV_m_per_N": 9.8, "largest_thickness_coupling_k2_percent": 0.2, "largest_shear_thickness_coupling_k2_percent": 0.2, "largest_clamped_film_e31f_C_per_m2": 0.21, "largest_harvesting_figure_GPa": 0.7, "e_C_per_m2": {"e15": -0.04, "e31": -0.16, "e33": 0.26}, "d_pC_per_N": {"d15": -0.3, "d31": -0.4, "d33": 0.6}, "elastic_constants_GPa": {"C11": 463, "C12": 126, "C13": 87.9, "C33": 502, "C44": 149}}, "measured": ["Measured: C11 460.6 GPa (wurtzite, 298 K, ultrasonic).", "Measured: C11 460.6 GPa (single crystal, 300 K).", "Measured: C11 460.6 GPa (wurtzite, single crystal, 298 K, adiabatic).", "Measured: C12 126.5 GPa (wurtzite, single crystal, 298 K, adiabatic).", "Measured: C12 126.5 GPa (single crystal, 300 K).", "Measured: C12 127 GPa (bromellite).", "Measured: C13 88.5 GPa (hexagonal).", "Measured: C13 88.48 GPa (single crystal).", "Measured: C13 88.4 GPa (bromellite, single crystal).", "Measured: C33 494 GPa (bromellite).", "Measured: C33 492 GPa (bromellite).", "Measured: C33 494 GPa (bromellite, 298 K).", "Measured: C44 147.7 GPa (wurtzite, 298 K, ultrasonic).", "Measured: C44 147.7 GPa (single crystal, 300 K).", "Measured: piezoelectric coefficient d31 -0.12 pC/N (hexagonal, single crystal, 298 K).", "Measured: piezoelectric coefficient d31 -0.12 pC/N (hexagonal 6mm, single crystal).", "Measured: piezoelectric coefficient d33 0.24 pC/N (hexagonal 6mm, single crystal).", "Measured: piezoelectric coefficient d33 0.24 pC/N (hexagonal, single crystal, 298 K).", "Measured: piezoelectric coefficient e31 -0.051 C/m² (hexagonal, single crystal).", "Measured: piezoelectric coefficient e33 0.092 C/m² (hexagonal, single crystal)."], "structure": {"cell": {"a": 2.69, "c": 4.37}, "sites": [["Be", "2b", "1/3", "2/3", 0], ["O", "2b", "1/3", "2/3", 0.3777]], "relaxed_in": "r²SCAN", "starting_structure": "a measured one from the Crystallography Open Database"}, "ground_state": {"method": "r²SCAN", "program": "dft", "energy_above_hull_meV_per_atom": 0, "magnetic_order": "none"}, "notes_on_the_results": {"notes": ["The longitudinal e is largest in size along c, at +0.26 C/m². Of that, −0.59 comes from the electrons with the atoms held, and +0.85 from the atoms' shifts, which follow the vibration at 695 cm⁻¹ (64% Be and 36% O, by kinetic energy).", "A plate's most nearly longitudinal thickness vibration has a coupling k² of up to 0.2%, with the plate's normal along c. Along it, the static permittivity with the cell held is 7.5, and the stiffness against stretching is 502 GPa. A shear thickness vibration's k² is up to 0.2%, with the normal along any direction 36° from c.", "In a film that its substrate holds in the plane, the transverse coefficient e₃₁,f, which is the charge on its faces for a stretch in the plane, is up to 0.21 C/m² in size, with the film's normal along c. The harvesting figure e₃₁,f²/ε is up to 0.7 GPa, with the normal along c, where the film's relative permittivity is 7.5.", "In size, the largest longitudinal d is 0.6 pC/N, along c. The largest voltage coefficient g of a plate with electrodes on its faces, which is d over the free crystal's permittivity, both along its normal, is 9.8 mV m/N, along c. The largest shear coefficient of any cut is 0.8 pC/N in size, with the field along any direction 33° from c, and the shear in a plane that contains the field. The hydrostatic coefficient, which is the polarisation that an equal pressure on all sides gives, is 0.1 pC/N in size. For a field along the polar axis, in whichever sense gives the larger result, the least of the three principal strain coefficients is −0.4 pC/N. That is no further from zero than its error of 0.8 pC/N, so its sign isn't settled."]}, "run_times": {"this_property": ["r²SCAN DFPT Γ-point phonons, permittivity and Born charges with their ground state (4 atoms, 486 k-points): 10 s on 4 vCPUs (Intel Xeon).", "r²SCAN single point with Berry-phase polarisation, 5 runs (4 atoms, 486 k-points): 2 to 3 s each on 4 vCPUs (AMD EPYC), summing to 12 s.", "Together these used 88 vCPU-seconds."]}}